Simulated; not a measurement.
{"formula": "C8H6O2N2S4", "space_group": "P-1", "property": "refractive index and optical absorption", "method": {"name": "r²SCAN+rVV10 by independent particles, moved to HSE06's gap, without excitons, local fields, phonons or spin–orbit coupling", "program": "dft", "known_error": "In our tests on three crystals of molecules or rare-gas atoms the refractive index was 6 to 9% too high, partly because their relaxed cells are denser than the measured ones."}, "notes": ["Local fields, which are strong in a molecule or a molecular ion, would lower the index most along its bonds, and can halve the birefringence, though they hardly changed a carbonate's.", "The onsets rest on HSE06's gap, which is too narrow in such crystals, and leave out excitons, which lower a real edge and so take back much of that error, or reverse it. In our two tests, that gap lay 0.3 and 0.4 eV above the measured edge of absorption.", "Coordinates of k are in the reciprocal axes of the conventional cell."], "caution": "The crystal's structure or ground state is in some doubt; see the notes after the results.", "structure": {"cell": {"a": 4.685, "b": 5.493, "c": 10.492, "alpha": 82.37, "beta": 82.49, "gamma": 86.12}, "sites": [["C", "2i", 0.0401, 0.2569, 0.3576], ["C", "2i", 0.0844, 0.0271, 0.443], ["C", "2i", 0.2507, 0.4734, 0.1473], ["C", "2i", 0.4417, 0.0717, 0.2451], ["H", "2i", 0.0678, 0.5984, 0.1724], ["H", "2i", 0.2319, 0.4042, 0.0562], ["H", "2i", 0.4513, 0.5674, 0.1384], ["O", "2i", 0.1526, 0.5873, 0.6226], ["N", "2i", 0.2494, 0.269, 0.2505], ["S", "2i", 0.2944, 0.9628, 0.8715], ["S", "2i", 0.372, 0.8482, 0.3798]], "relaxed_in": "r²SCAN+rVV10", "starting_structure": "a measured one from the Crystallography Open Database"}, "values": {"refractive_index_at_long_wavelengths": 2.2, "electronic_permittivity": 5.15, "refractive_index_at_589_nm": 2.61, "refractive_index_at_589_nm_by_polarisation": {"at 34° from a": 1.7, "at 33° from b": 2.06, "at 27° from c": 3.96}, "birefringence_at_long_wavelengths": 1.317, "birefringence_at_589_nm": 2.26, "abbe_number": null, "onset_of_direct_absorption_at_1_per_μm_eV": 1.86, "onset_above_band_gap_eV": 0.06, "onset_of_direct_absorption_at_10_per_μm_eV": 1.91, "direct_absorption_at_589_nm_per_μm": 19, "efficiency_of_an_ideal_solar_cell_0.5_μm_thick_by_direct_absorption_percent": 24.8}, "ground_state": {"method": "r²SCAN+rVV10", "program": "dft", "energy_above_hull_meV_per_atom": 214, "magnetic_order": "none"}, "notes_on_the_results": {"notes": ["Every transition is moved up by 0.55 eV, which makes the least direct gap 1.86 eV, as in HSE06. The band gap in HSE06 is 1.80 eV, and without phonons nothing is absorbed between the two.", "The transition across r²SCAN+rVV10's least direct gap, at the zone-boundary point k = (0.5, 0, 0.5), is allowed: its Kane energy 2|p|²/m is 1.73 eV, as a mean over polarisations.", "Some polarisation reaches 1 per μm at 1.86 eV, and each has done so by 2.98 eV. But they don't all reach it at once until 3.70 eV.", "Up to 9 eV, the mean ε₂, smoothed by 0.1 eV, has peaks of 7.1 at 2.3 eV, 1.4 at 3.5 eV, 2.3 at 5.4 eV and 4.8 at 7.3 eV.", "Light of 589 nm lies above the direct gap, so the index there is the real part of a complex one, which we haven't tested and which can change fast with the wavelength. The mean index doesn't rise from 656 nm to 486, where it is 3.20 and 1.93, so it has no Abbe number.", "The mean indices, the absorption, its onsets and the efficiency are from n and k averaged over the three principal polarisations, whose permittivities are the eigenvalues of the complex tensor. The electronic permittivity is the mean of those eigenvalues in the static limit, and so needn't be the mean index squared. At 589 nm the three polarisations have indices of 1.75, 2.08 and 3.99, and coefficients 4πk/λ of 1.4, 0.38 and 54 per μm. The principal polarisations aren't all linear here, so their indices differ from those of linear ones, which give the birefringence. The onsets that are given for single polarisations are for linear ones, which needn't be these. Where the polarisations differ much, a real film or powder can be far from their mean, depending on its grains' size and orientation.", "Sunlight (AM1.5G) offers 19.8 mA/cm² above the band gap of 1.80 eV, of which a film 500 nm thick on a mirror, with no reflection at its front, absorbs 18.0 by direct transitions. With only the radiative loss of a perfect absorber with that gap, a film's efficiency would be 24.8%.", "The remaining notes are on the crystal's structure and ground state.", "Its volume ends 6% smaller than in the measured structure from which it began. The calculation leaves out thermal and zero-point expansion.", "In our tests on crystals of molecules, so narrow a gap in r²SCAN+rVV10 was typically 25 to 40% narrower than HSE06's, which may itself be too narrow."]}, "run_times": {"this_property": ["HSE06 single point with band energies (22 atoms, 64 k-points, bands at 5 k-points): 21 s on 32 vCPUs (AMD EPYC).", "r²SCAN+rVV10 single point with independent-particle optics (22 atoms, 72 k-points, 102 bands, k·p interpolation between the k-points): 15 s on 16 vCPUs (AMD EPYC).", "r²SCAN+rVV10 single point with independent-particle optics (22 atoms, 72 k-points, 1 k-point for the optics, 28 empty bands): 18 s on 16 vCPUs (AMD EPYC).", "Together these used 20 vCPU-minutes."]}}